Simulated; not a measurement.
{"material": "amorphous Y₀.₆Hf₀.₄O₁.₇ on monolayer MoS₂", "family": "amorphous insulators on monolayer channels", "design": {"channel": "MoS2", "host": "Y", "guest": "Hf", "share": 0.4, "nitrogen": 0}, "what": "one periodic stack of partly crystallised Y₀.₆Hf₀.₄O₁.₇ and monolayer MoS₂, with two interfaces", "formula": "Hf16Mo12Y24H8O72S24", "method": "A stack is periodic, with one perfect trigonal prismatic sheet of 12 formula units between the two faces of a film of the insulator. The film was melted and quenched alone by the learned potential PET-MAD, with every mass set to 25 u, and four hydrogens on each face, which extra anions balance (two H₂O in an oxide). Restraints kept it within 21 Å, the anions apart, and each hydrogen on an anion near its face. That potential, with D3's dispersion, laid the sheet on the film and set the stack's height. Then r²SCAN+rVV10 relaxed its atoms for up to about eight steps at Γ, and r²SCAN at one other k-point lined up the sheet and the film's middle by the potentials at their atoms. The insulator's edges are medians over 6 cells of the glass alone, which PET-MAD quenched and r²SCAN relaxed. They are from PBE0 with 1/ε∞ of exact exchange, in one snapshot of PET-MAD's zero-point and 300 K vibrations. The sheet is cut from the 2H crystal, as r²SCAN+rVV10 relaxes that. Its edges are the free sheet's in HSE06, each moved as spin–orbit coupling moves r²SCAN's. The code is our DFT code, but for the crystal, the spin–orbit shifts and the glass's ε∞, which are VASP's.", "check_against_measurements": {"summary": "This method failed its check, against 20 barriers for holes by photoemission on MoS₂ and WS₂ of one or more layers. A change of insulator was 1.31 eV off (root mean square), where 0.5 was allowed and predicting no change gives 1.28. The values were 1.0 eV off, and the worst, one each of TiO₂ and ZnO, 2.5 eV. Three changes of channel on silica were 0.95 eV off, against 0.57. Six conduction edges by internal photoemission were from 0.4 eV too low to 1.4 eV too high. These figures are from before hydrogen was tethered to the anions in the melt. The channel's gap, which the barrier for electrons subtracts, is unchecked, as are the density, the permittivity and the bonds.", "properties": {}}, "caveats": ["The barriers rest on the dipoles of the film's faces, which the potential and the assumed amount of hydrogen set, and the standard errors leave that out. The potential feels no long-range field, and nothing keeps a film unpolarised. So a stack's barriers are for the film's middle, between faces whose own can differ by 2 eV. An insulator that is grown on a sheet may meet it quite differently, and its screening of the sheet's gap isn't included.", "A stack has a gap if r²SCAN gives it over 0.3 eV at its one k-point. The others are averaged in, and the mean is unsound if they are the majority.", "By our own rule, a cell is partly crystallised if its cations' strongest Bragg peak is over half a perfect crystal's. Glassy ones have 0.15 to 0.4 of it, and some lie between.", "The hybrid's gaps of these glasses can miss those of real films by about 2 eV either way. Silica's is 9.9 eV against a measured 8.9 (Afanas'ev and Stesmans, 2000).", "The quick quench leaves defects in some films, such as molecules of water, or silicon with under four anions."], "this_stack": {"electron_barrier_ev": 2.901, "hole_barrier_ev": 1.006, "r2scan_gap_at_one_k_point_ev": 1.701}, "mean_of_all_stacks": {"electron_barrier_ev": 3.19, "hole_barrier_ev": 0.718, "percent_with_a_gap": 100.0}, "partly_crystallised": true, "strongest_bragg_peak_of_the_cations": 0.529, "closest_pair_across_without_hydrogen": {"atoms": "S–O", "angstrom": 2.89}, "hydrogens_on_no_anion": 0, "oxygens_with_two_or_more_hydrogens": 0, "quench_ps": 14.7, "structure_from_learned_potential": {"lattice_angstrom": [[11.0, 0.0, 0.0], [-5.5, 9.526, 0.0], [0.0, 0.0, 22.935]], "sites_fractional": [["Mo", 0.1523, 0.6535, 0.0682], ["S", 0.8188, 0.3202, 0.9985], ["S", 0.8174, 0.3187, 0.1333], ["Mo", 0.3171, 0.9849, 0.0694], ["S", 0.9865, 0.6554, 0.0002], ["S", 0.9853, 0.6534, 0.1357], ["Mo", 0.1527, 0.1542, 0.0685], ["S", 0.8186, 0.82, 0.0005], ["S", 0.8187, 0.821, 0.1363], ["Mo", 0.3189, 0.4885, 0.0689], ["S", 0.9848, 0.1532, 1.0], ["S", 0.9852, 0.1553, 0.1355], ["Mo", 0.4855, 0.8207, 0.0686], ["S", 0.1539, 0.4886, 0.0003], ["S", 0.1503, 0.4866, 0.1357], ["Mo", 0.4869, 0.3228, 0.0688], ["S", 0.1523, 0.9869, 0.0011], ["S", 0.1513, 0.9877, 0.1368], ["Mo", 0.6522, 0.6543, 0.0686], ["S", 0.3212, 0.3229, 0.0017], ["S", 0.3192, 0.3217, 0.1365], ["Mo", 0.8174, 0.9863, 0.0678], ["S", 0.4859, 0.6546, 0.0009], ["S", 0.4855, 0.6546, 0.1367], ["Mo", 0.653, 0.1522, 0.067], ["S", 0.3191, 0.8209, 0.0003], ["S", 0.3183, 0.8185, 0.1368], ["Mo", 0.8186, 0.4874, 0.0672], ["S", 0.4834, 0.1516, 0.0029], ["S", 0.4881, 0.1556, 0.1349], ["Mo", 0.9851, 0.8207, 0.0686], ["S", 0.6515, 0.4881, 0.0002], ["S", 0.6541, 0.4889, 0.1363], ["Mo", 0.9858, 0.3214, 0.067], ["S", 0.6508, 0.9852, 0.9999], ["S", 0.6524, 0.9881, 0.1357], ["O", 0.7088, 0.0063, 0.5347], ["O", 0.4203, 0.3344, 0.5556], ["O", 0.7711, 0.982, 0.8791], ["Y", 0.116, 0.1133, 0.7158], ["O", 0.4626, 0.5972, 0.4668], ["O", 0.476, 0.4472, 0.3085], ["Hf", 0.4247, 0.7431, 0.4203], ["Y", 0.706, 0.7068, 0.4613], ["O", 0.9911, 0.6321, 0.6006], ["O", 0.8918, 0.7018, 0.5058], ["Hf", 0.8727, 0.794, 0.7503], ["O", 0.1737, 0.2099, 0.8817], ["O", 0.209, 0.2706, 0.2836], ["O", 0.9083, 0.2867, 0.6001], ["O", 0.2522, 0.8563, 0.7107], ["Hf", 0.3507, 0.3721, 0.6329], ["Y", 0.5342, 0.6517, 0.718], ["O", 0.7478, 0.7438, 0.6776], ["O", 0.752, 0.7177, 0.3584], ["O", 0.1533, 0.6132, 0.7985], ["Y", 0.913, 0.4987, 0.7747], ["O", 0.8193, 0.0785, 0.3668], ["O", 0.8096, 0.3127, 0.8321], ["O", 0.1904, 0.0381, 0.3525], ["O", 0.1668, 0.9073, 0.5736], ["O", 0.9385, 0.6588, 0.7111], ["O", 0.556, 0.4636, 0.6605], ["O", 0.0223, 0.3394, 0.3409], ["Hf", 0.6465, 0.9201, 0.8129], ["O", 0.7763, 0.0886, 0.767], ["O", 0.9194, 0.3976, 0.2499], ["O", 0.9376, 0.9281, 0.4233], ["O", 0.464, 0.8078, 0.7554], ["Y", 0.7688, 0.1985, 0.2993], ["Y", 0.4551, 0.9162, 0.671], ["Hf", 0.0448, 0.5452, 0.3143], ["Y", 0.3886, 0.207, 0.3038], ["Y", 0.4242, 0.6578, 0.5591], ["O", 0.1628, 0.7592, 0.3169], ["O", 0.1489, 0.8351, 0.4566], ["O", 0.4652, 0.1331, 0.6301], ["O", 0.5149, 0.987, 0.849], ["Y", 0.3763, 0.822, 0.289], ["O", 0.2334, 0.4287, 0.5751], ["O", 0.7658, 0.2408, 0.4685], ["O", 0.8951, 0.6053, 0.2983], ["O", 0.3508, 0.7655, 0.4984], ["Y", 0.0626, 0.146, 0.3657], ["Hf", 0.1607, 0.7318, 0.5282], ["Hf", 0.7889, 0.0776, 0.4567], ["O", 0.9968, 0.1943, 0.4688], ["O", 0.6881, 0.7669, 0.7866], ["O", 0.2476, 0.3516, 0.3983], ["O", 0.9352, 0.9674, 0.5541], ["Y", 0.3602, 0.302, 0.8164], ["Y", 0.7512, 0.9046, 0.6132], ["O", 0.6303, 0.279, 0.3027], ["O", 0.944, 0.11, 0.6624], ["O", 0.7515, 0.3396, 0.6973], ["Hf", 0.2116, 0.4835, 0.7611], ["Y", 0.0375, 0.1926, 0.5678], ["O", 0.51, 0.0986, 0.7463], ["Hf", 0.5455, 0.2755, 0.7011], ["O", 0.2013, 0.1723, 0.6194], ["O", 0.4863, 0.2417, 0.8804], ["Y", 0.0018, 0.8142, 0.3424], ["Y", 0.4168, 0.3653, 0.457], ["Y", 0.0841, 0.4929, 0.6192], ["O", 0.6469, 0.8653, 0.4255], ["Y", 0.6858, 0.4898, 0.3392], ["Hf", 0.0322, 0.9183, 0.4941], ["O", 0.7171, 0.4013, 0.5602], ["O", 0.9467, 0.5045, 0.3953], ["O", 0.0584, 0.5266, 0.5117], ["O", 0.6353, 0.9626, 0.2791], ["Y", 0.7561, 0.5885, 0.6051], ["Y", 0.6663, 0.1831, 0.5631], ["O", 0.0197, 0.4118, 0.7112], ["O", 0.2451, 0.5912, 0.3863], ["O", 0.126, 0.2812, 0.7795], ["O", 0.4298, 0.9082, 0.3803], ["Y", 0.3447, 0.0242, 0.4243], ["O", 0.6742, 0.0628, 0.6458], ["Y", 0.9593, 0.1414, 0.8442], ["O", 0.3036, 0.5084, 0.6815], ["O", 0.239, 0.5765, 0.2714], ["Hf", 0.3308, 0.1179, 0.5636], ["O", 0.3797, 0.0187, 0.2569], ["Y", 0.3088, 0.8606, 0.7996], ["O", 0.4474, 0.237, 0.3948], ["Y", 0.0778, 0.4145, 0.4329], ["O", 0.4575, 0.0903, 0.5117], ["O", 0.4882, 0.705, 0.336], ["O", 0.3456, 0.2681, 0.7145], ["O", 0.8837, 0.6703, 0.8186], ["O", 0.5786, 0.3513, 0.7838], ["O", 0.3914, 0.5114, 0.7944], ["O", 0.654, 0.4932, 0.438], ["Hf", 0.7036, 0.8708, 0.3367], ["Y", 0.8283, 0.4744, 0.4779], ["Hf", 0.0971, 0.7935, 0.6561], ["O", 0.9155, 0.9508, 0.2951], ["O", 0.9712, 0.9844, 0.7878], ["O", 0.0198, 0.9083, 0.6824], ["Hf", 0.84, 0.2081, 0.6901], ["O", 0.2497, 0.0405, 0.804], ["Hf", 0.6055, 0.1966, 0.8242], ["O", 0.5254, 0.774, 0.6391], ["O", 0.6516, 0.6945, 0.5583], ["O", 0.2183, 0.1124, 0.4893], ["Hf", 0.3161, 0.4854, 0.3241], ["O", 0.2595, 0.726, 0.6067], ["H", 0.9254, 0.9625, 0.2534], ["H", 0.1618, 0.2644, 0.2474], ["H", 0.8701, 0.4374, 0.2303], ["H", 0.4486, 0.0577, 0.2261], ["H", 0.1871, 0.1865, 0.9206], ["H", 0.1677, 0.0153, 0.8277], ["H", 0.8386, 0.6703, 0.8545], ["H", 0.447, 0.184, 0.9146]]}, "structure_after_r2scan": {"lattice_angstrom": [[11.0, 0.0, 0.0], [-5.5, 9.526, 0.0], [0.0, 0.0, 22.935]], "sites_fractional": [["Mo", 0.185, 0.5904, 0.076], ["S", 0.8534, 0.2572, 0.0057], ["S", 0.8495, 0.2529, 0.1418], ["Mo", 0.3518, 0.9241, 0.0749], ["S", 0.0193, 0.5898, 0.0068], ["S", 0.0183, 0.5914, 0.1428], ["Mo", 0.1849, 0.089, 0.0761], ["S", 0.8505, 0.7551, 0.0064], ["S", 0.8519, 0.7566, 0.1432], ["Mo", 0.3512, 0.4236, 0.0765], ["S", 0.018, 0.0888, 0.0076], ["S", 0.0167, 0.0887, 0.1433], ["Mo", 0.5187, 0.7569, 0.0755], ["S", 0.1861, 0.4248, 0.0077], ["S", 0.1833, 0.4229, 0.144], ["Mo", 0.5196, 0.2571, 0.0753], ["S", 0.1853, 0.9244, 0.0067], ["S", 0.1842, 0.9216, 0.1434], ["Mo", 0.6848, 0.5896, 0.0753], ["S", 0.3512, 0.2572, 0.0087], ["S", 0.3527, 0.256, 0.1445], ["Mo", 0.8501, 0.9216, 0.0745], ["S", 0.5171, 0.5889, 0.0077], ["S", 0.519, 0.5908, 0.1441], ["Mo", 0.6857, 0.0882, 0.0729], ["S", 0.3514, 0.7565, 0.0075], ["S", 0.3527, 0.7592, 0.1439], ["Mo", 0.8521, 0.423, 0.0748], ["S", 0.5179, 0.0903, 0.0061], ["S", 0.5225, 0.0902, 0.1415], ["Mo", 0.0184, 0.7567, 0.0744], ["S", 0.6854, 0.4235, 0.007], ["S", 0.6859, 0.4236, 0.1433], ["Mo", 0.0186, 0.2567, 0.0749], ["S", 0.6836, 0.9198, 0.0058], ["S", 0.6857, 0.9238, 0.1427], ["O", 0.6946, 0.0231, 0.5323], ["O", 0.4115, 0.3543, 0.5529], ["O", 0.7653, 0.0031, 0.8771], ["Y", 0.1089, 0.1324, 0.7124], ["O", 0.4517, 0.6166, 0.4638], ["O", 0.4636, 0.4675, 0.3063], ["Hf", 0.4135, 0.7615, 0.4179], ["Y", 0.6951, 0.7259, 0.4591], ["O", 0.9819, 0.6516, 0.5982], ["O", 0.8802, 0.721, 0.504], ["Hf", 0.8652, 0.8113, 0.7474], ["O", 0.1691, 0.2379, 0.8837], ["O", 0.1942, 0.2911, 0.2814], ["O", 0.9001, 0.3066, 0.5978], ["O", 0.2456, 0.8786, 0.708], ["Hf", 0.3438, 0.3922, 0.6307], ["Y", 0.5264, 0.6715, 0.7157], ["O", 0.7403, 0.7622, 0.675], ["O", 0.7395, 0.7366, 0.3558], ["O", 0.147, 0.6328, 0.7963], ["Y", 0.9058, 0.5164, 0.7727], ["O", 0.8079, 0.0959, 0.3656], ["O", 0.799, 0.3302, 0.8306], ["O", 0.1781, 0.0575, 0.3496], ["O", 0.1571, 0.9273, 0.5704], ["O", 0.937, 0.6807, 0.7102], ["O", 0.5482, 0.4826, 0.6583], ["O", 0.0046, 0.3571, 0.3387], ["Hf", 0.6408, 0.9405, 0.8105], ["O", 0.7747, 0.1075, 0.7648], ["O", 0.897, 0.4125, 0.2478], ["O", 0.9273, 0.9472, 0.4211], ["O", 0.4581, 0.8288, 0.7532], ["Y", 0.758, 0.2188, 0.3008], ["Y", 0.4476, 0.936, 0.6686], ["Hf", 0.0294, 0.5641, 0.3108], ["Y", 0.3724, 0.2274, 0.3012], ["Y", 0.4147, 0.6788, 0.5568], ["O", 0.1487, 0.7779, 0.3136], ["O", 0.1373, 0.854, 0.4534], ["O", 0.4579, 0.1539, 0.6275], ["O", 0.5075, 0.0054, 0.847], ["Y", 0.3623, 0.8398, 0.2878], ["O", 0.2253, 0.4499, 0.5729], ["O", 0.7571, 0.2606, 0.4652], ["O", 0.8805, 0.6241, 0.2937], ["O", 0.3395, 0.784, 0.4954], ["Y", 0.0503, 0.164, 0.3652], ["Hf", 0.1507, 0.7511, 0.5251], ["Hf", 0.7784, 0.096, 0.4551], ["O", 0.9871, 0.215, 0.4663], ["O", 0.6826, 0.7886, 0.7839], ["O", 0.2352, 0.3724, 0.3955], ["O", 0.9245, 0.9885, 0.5511], ["Y", 0.3497, 0.3193, 0.8152], ["Y", 0.7424, 0.9246, 0.6109], ["O", 0.6154, 0.2971, 0.2984], ["O", 0.937, 0.1303, 0.6598], ["O", 0.744, 0.3595, 0.6972], ["Hf", 0.2047, 0.5024, 0.7592], ["Y", 0.0304, 0.2139, 0.5653], ["O", 0.5035, 0.1165, 0.7444], ["Hf", 0.5364, 0.2935, 0.6996], ["O", 0.1938, 0.1926, 0.6169], ["O", 0.4768, 0.2555, 0.8824], ["Y", 0.9892, 0.8328, 0.3407], ["Y", 0.4055, 0.3856, 0.4547], ["Y", 0.0749, 0.513, 0.6174], ["O", 0.635, 0.8835, 0.4228], ["Y", 0.672, 0.5077, 0.3369], ["Hf", 0.0219, 0.9373, 0.4923], ["O", 0.7081, 0.4204, 0.558], ["O", 0.9338, 0.5279, 0.3917], ["O", 0.0474, 0.5467, 0.5083], ["O", 0.6256, 0.986, 0.2771], ["Y", 0.7464, 0.6085, 0.6018], ["Y", 0.6564, 0.2021, 0.5608], ["O", 0.0126, 0.4291, 0.7095], ["O", 0.2332, 0.6112, 0.383], ["O", 0.1232, 0.2995, 0.7776], ["O", 0.4174, 0.927, 0.3782], ["Y", 0.3332, 0.0446, 0.4213], ["O", 0.6665, 0.0829, 0.6436], ["Y", 0.9552, 0.1577, 0.8408], ["O", 0.2955, 0.5268, 0.6796], ["O", 0.223, 0.5928, 0.2683], ["Hf", 0.3226, 0.1382, 0.5609], ["O", 0.3767, 0.0433, 0.2563], ["Y", 0.3032, 0.8816, 0.7965], ["O", 0.4358, 0.2583, 0.3914], ["Y", 0.0653, 0.4344, 0.4299], ["O", 0.448, 0.1105, 0.5084], ["O", 0.476, 0.726, 0.3324], ["O", 0.3386, 0.2857, 0.7118], ["O", 0.8639, 0.6803, 0.8158], ["O", 0.5653, 0.3658, 0.7833], ["O", 0.3845, 0.53, 0.7922], ["O", 0.643, 0.5125, 0.4355], ["Hf", 0.6919, 0.8897, 0.3341], ["Y", 0.8169, 0.4933, 0.4755], ["Hf", 0.0902, 0.8139, 0.6532], ["O", 0.9041, 0.9702, 0.2934], ["O", 0.9703, 0.0008, 0.7867], ["O", 0.0108, 0.927, 0.6792], ["Hf", 0.8319, 0.2273, 0.6876], ["O", 0.2449, 0.0626, 0.8027], ["Hf", 0.5956, 0.2148, 0.8232], ["O", 0.5167, 0.7926, 0.6373], ["O", 0.6403, 0.7131, 0.5559], ["O", 0.2081, 0.1322, 0.4867], ["Hf", 0.304, 0.5058, 0.3217], ["O", 0.2503, 0.746, 0.604], ["H", 0.9208, 0.9948, 0.2527], ["H", 0.1433, 0.2891, 0.2469], ["H", 0.8398, 0.4501, 0.2334], ["H", 0.4747, 0.0979, 0.2454], ["H", 0.1842, 0.2077, 0.921], ["H", 0.1522, 0.0271, 0.8194], ["H", 0.8081, 0.6728, 0.8494], ["H", 0.4294, 0.1875, 0.9128]]}, "definitions": "The barrier for holes is the channel's valence edge less the insulator's, and that for electrons is the insulator's conduction edge less the channel's. By our own rule, the glass's valence edge passes over one filled level for every 20 anions, which in oxides usually puts it 0.2 to 0.7 eV under the highest, and with nitrogen can put it further. Its conduction edge passes over up to as many empty levels that are spread over fewer than ten atoms.", "run_times": ["r²SCAN and HSE06 on the channel in our DFT code, 2 runs (3 to 12 atoms): 8 to 30 s each on 16 vCPUs (AMD EPYC, Intel Xeon).", "melt, quench and vibrations of the glass with PET-MAD, 6 runs (100 atoms): 817 to 2,435 s each on 4 vCPUs (AMD EPYC, Intel Xeon).", "r²SCAN relaxation of the glass in our DFT code, 6 runs (100 atoms): 162 to 617 s each on 16 vCPUs (AMD EPYC, Intel Xeon).", "levels of the glass in our DFT code, once with HSE06 and twice with dielectric-dependent PBE0, 6 runs (100 atoms): 438 to 1,400 s each on 16 vCPUs (AMD EPYC, Intel Xeon).", "melt and quench of the film with PET-MAD, 16 runs (120 atoms): 1,309 to 3,450 s each on 4 vCPUs (AMD EPYC).", "relaxation of the sheet on the film with PET-MAD and D3, 16 runs (156 atoms): 370 to 601 s each on 4 vCPUs (AMD EPYC).", "r²SCAN+rVV10 relaxation of the stack in our DFT code, 16 runs (156 atoms): 68 to 135 s each on 16 vCPUs (AMD EPYC, Intel Xeon)."]}